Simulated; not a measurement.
{"formula": "TaAuZn2", "space_group": "P4/mmm", "property": "Mössbauer parameters", "of": {"nucleus": "197Au"}, "method": {"name": "r²SCAN", "program": "dft", "known_error": "Those of linear gold(I) were 11 to 38% too small, and those of square-planar gold(III) up to 1.9 mm/s off, most of all where the measured one is near zero."}, "notes": ["Spin–orbit coupling is left out, which can move the gradients at and beside Ta and Au. In our tests it moved some heavy elements' by next to nothing, and Bi's in Bi₂Se₃ by over half."], "values": {"sites": {"Au": {"isomer_shift_mm_per_s": null, "quadrupole_splitting_mm_per_s": 0.8, "Vzz_1e21_V_per_m2": 7.58, "asymmetry": 0, "Vzz_axis": "along c"}}}, "structure": {"cell": {"a": 2.875, "c": 7.595}, "sites": [["Ta", "1a", 0, 0, 0], ["Au", "1b", 0, 0, 0.5], ["Zn", "2h", 0.5, 0.5, 0.2567]], "relaxed_in": "r²SCAN", "starting_structure": "a calculated one from the Alexandria database"}, "ground_state": {"method": "r²SCAN", "program": "dft", "energy_above_hull_meV_per_atom": 74, "magnetic_order": "none"}, "notes_on_the_results": {"notes": ["The parameters are for atoms at rest. Velocities are for the γ ray of 77.3 keV. The splitting has the sign of eQVzz, for the ground level's tabulated quadrupole moment Q of +547 mb (Stone, IAEA, INDC(NDS)-0833, 2021).", "At Au the isomer shift comes out as +1.40 mm/s.", "By Löwdin's projections in the DFT code, Au's d orbitals hold 9.77 electrons, and dxy + dx²−y² − (dxz + dyz)/2 − dz² is 0.00, with z along the axis of Vzz. These counts move charge from anions to cations, so they compare only between sites with like neighbours, and to about 0.03 electron. A positive imbalance makes Vzz more positive, but uneven p orbitals, which aren't counted, often outweigh it.", "The isomer shift is against a source in Pt, from the density at the nucleus by a straight line that is fitted to the measured shifts of 12 sites. It misses those by nearly a fifth of their range, so the shift isn't given as a value."]}, "run_times": {"this_property": ["r²SCAN single point with electric field gradients (4 atoms, 15,680 k-points): 2.9 min on 4 vCPUs (Intel Xeon).", "r²SCAN single point with electric field gradients on a coarser k-mesh as a check (4 atoms, 6,174 k-points): 45 s on 4 vCPUs (Intel Xeon).", "r²SCAN single point (4 atoms, 3,072 k-points): 17 s on 4 vCPUs (AMD EPYC).", "Together these used 16 vCPU-minutes."]}}